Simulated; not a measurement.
{"formula": "BaSr2Ca5", "space_group": "Pbam", "property": "orbital make-up of the electronic states", "method": {"name": "r²SCAN, with Löwdin's projections of the states", "program": "our DFT code", "known_error": "In our tests on 61 crystals, our DFT code and VASP agreed within 0.05 eV on a centre and 1 point on a share nine times in ten, but another choice of orbitals often changes a share by 10 to 60% of itself, and typically moves a centre by 0.1 eV, or by 0.3 for an early metal's d and 0.7 for a metal's p."}, "notes": ["Our DFT code projects the states on free atoms' orbitals, made orthogonal by Löwdin's method, and our own script averages over energy, so counts and shares are approximate."], "caution": "The crystal's structure or ground state is in some doubt; see the notes after the results.", "structure": {"cell": {"a": 8.607, "b": 19.048, "c": 9.584}, "sites": [["Ba", "4g", 0.2435, 0.3908, 0], ["Sr", "4e", 0, 0, 0.2835], ["Sr", "4h", 0.2466, 0.3541, 0.5], ["Ca", "4f", 0, 0.5, 0.2925], ["Ca", "4g", 0.2435, 0.6142, 0], ["Ca", "4h", 0.2455, 0.6428, 0.5], ["Ca", "8i", 0.0007, 0.2481, 0.2185]], "relaxed_in": "r²SCAN", "starting_structure": "a calculated one from the Alexandria database"}, "values": {"filled_shells": null, "shares_at_the_fermi_level_percent": null}, "ground_state": {"method": "r²SCAN", "program": "our DFT code", "energy_above_hull_meV_per_atom": 21, "magnetic_order": "ferromagnetic"}, "notes_on_the_results": {"notes": ["A run for this analysis departs from the ground state's: the energy differs by over 25 meV per atom. So one of the two isn't converged, or they are in different states. For that reason its figures, which follow, don't count as the crystal's values. Filled states per atom, of the shells that this analysis covers, with their centre, and in brackets their mean energies around the 10% and the 90% mark: Ba 5p, 6.0 electrons at −14.42 eV (−14.46 to −14.38). Energies are from the Fermi level, and states are counted down to −17 eV. A shell may have gaps between its marks, and a little weight in a distant band can pull either one far out.", "A run for this analysis departs from the ground state's: the energy differs by over 25 meV per atom. So one of the two isn't converged, or they are in different states. For that reason its figures, which follow, don't count as the crystal's values. States at the Fermi level, per eV and per atom of each element: Ba 5d 0.892, Sr 4d 0.532 and Ca 3d 0.345. So the states there are 19% Ba 5d, 22% Sr 4d, 36% Ca 3d and 23% in other orbitals. The d shells of Ba, Sr and Ca are wide enough to take in part of their neighbours' states, so their shares can be too high. All the states, of both spins, per eV and atom: 0.602 at the Fermi level. Below it they average 1.086 over 0.3 eV and 0.837 over 1.5 eV, and above it 1.648 and 1.577. Averaged over about 0.1 eV, the curve that gives those means has 1.285 at its own Fermi level, so the figures at the Fermi level depend much on how the states are smeared and sampled. Within 1.5 eV of the Fermi level, and averaged over about 0.1 eV, that density is highest (1.90) at +0.45 eV. It is lowest (0.58) at the lower end of that range.", "The remaining notes are on the crystal's structure and ground state.", "DFT often gives a metal weak moments that the real one lacks, so this one's may not be real."]}, "run_times": {"this_property": ["Our DFT code, r²SCAN single point with density of states, 8 runs (32 atoms, 224-point k-mesh for the density of states, spin-polarised): from 31 min (48 k-points) to 95 min (126 k-points) on 16 vCPUs (Intel Xeon), summing to 7.1 h.", "Of these, the runs added for the analysis of the shells (methods run: r²SCAN) used 50 vCPU-hours.", "Of these, the runs added for the analysis of the Fermi level (methods run: r²SCAN) used 63 vCPU-hours.", "A calculation may also rest on runs that weren't added for it."]}}